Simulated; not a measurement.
{"formula": "Nb", "space_group": "Im-3m", "property": "the elastic constants, and the bulk, shear and Young's moduli", "method": {"name": "small strains, starting from the crystal as relaxed in BEEF-vdW", "program": "VASP 6.6.1", "run_in": "BEEF-vdW", "as_run": ["VASP strained the relaxed crystal, in BEEF-vdW."], "in_general": "The cell is strained slightly along each independent direction, its atoms are relaxed, and the elastic constants are read from the stresses, in the ground state's own method and magnetic order. The moduli are Hill's means for a dense polycrystal at 0 K. They say how a perfect crystal gives at first, and nothing of when it yields or breaks. Our DFT code, VASP or ABINIT gives the forces and stresses, and our own scripts fit the constants to them. Outside our DFT code they also relax the atoms, and they correct VASP's stress for its cutoff."}, "notes": ["VASP strained the relaxed crystal, in BEEF-vdW."], "values": {"bulk_modulus_in_GPa": 169, "shear_modulus_in_GPa": 29, "Young's_modulus_in_GPa": 82}, "structure": {"cell": {"a": 3.316}, "sites": [["Nb", "2a", 0, 0, 0]], "relaxed_in": "BEEF-vdW", "starting_structure": "a measured one from the Crystallography Open Database"}, "notes_on_the_results": {"notes": ["Elastic constants in GPa (atoms relaxed under strains of about 2%): C₁₁ = 238, C₁₂ = 135, C₄₄ = 19.3.", "A polycrystal, by Hill's mean: bulk modulus 169 GPa, shear modulus 29.0 GPa, Young's modulus 82.4 GPa, Poisson's ratio 0.42."]}, "run_times": {"this_calculation": ["The learned potential PET-OMat, finite-difference Hessian to precondition DFT's relaxation, 2 runs (1 atom): 1 s each on 4 vCPUs (AMD EPYC).", "VASP, BEEF-vdW relaxation in a fixed cell for the elastic constants, 2 runs (1 atom, 28×28×28 k-mesh, 1 step): 1.7 min each on 16 vCPUs.", "Together these used 55 vCPU-minutes."]}}